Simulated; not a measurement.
{"formula": "ZnSeO3·H2O", "space_group": "P2_1/c", "property": "Bader charges", "method": {"name": "r²SCAN+rVV10, with Bader's analysis of the density", "program": "our DFT code", "known_error": "In our tests on over 100 crystals, our DFT code's and VASP's mean charges of an element differed by 0.01 e in the median, and by about 0.3 e at most, in perchlorates, where our DFT code's match a calculation with all the electrons."}, "notes": ["Sites are numbered by element in the order of the structure's list, and are given only where an element's atoms differ by 0.05 e or more.", "A Bader charge is not an oxidation state: in a salt it's usually smaller, and in an alloy it also counts how the atoms share the space.", "Our own script averages the atoms' charges, and gives any maximum of the density on a bond between two like atoms of a non-metal or metalloid to those atoms.", "The remaining notes are on the crystal's structure and ground state.", "The gap in r²SCAN+rVV10 is typically 20 to 30% too narrow, by our tests."], "values": {"mean_charges_e": {"Zn": 1.42, "H": 0.63, "Se": 2.05, "O": -1.18}, "charges_of_unlike_sites_e": {"O1": -1.15, "O2": -1.17, "O3": -1.18, "O4": -1.24}, "mean_basin_volumes_Å3": {"Zn": 8.9, "H": 1.7, "Se": 15.6, "O": 14.3}}, "structure": {"cell": {"a": 4.746, "b": 12.821, "c": 7.254, "beta": 128.81}, "sites": [["Zn", "4e", 0.197, 0.2318, 0.3811], ["H", "4e", 0.2701, 0.6088, 0.9535], ["H", "4e", 0.442, 0.627, 0.2183], ["Se", "4e", 0.3792, 0.598, 0.614], ["O", "4e", 0.0435, 0.6286, 0.6215], ["O", "4e", 0.2663, 0.1764, 0.6677], ["O", "4e", 0.2932, 0.6718, 0.3833], ["O", "4e", 0.4993, 0.1101, 0.3863]], "relaxed_in": "r²SCAN+rVV10", "starting_structure": "a calculated one from the Materials Project"}, "ground_state": {"method": "r²SCAN+rVV10", "program": "our DFT code", "energy_above_hull_meV_per_atom": 4, "magnetic_order": "none"}, "run_times": {"this_property": ["Our DFT code, r²SCAN+rVV10 single point with Bader charges (32 atoms, 112 k-points): 18 s on 16 vCPUs (AMD EPYC)."]}}